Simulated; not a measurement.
{"formula": "AgScTe2O8", "space_group": "Cmmm", "property": "Bader charges", "method": {"name": "r²SCAN, with Bader's analysis of the density", "program": "our DFT code", "known_error": "In our tests on over 100 crystals, our DFT code's and VASP's mean charges of an element differed by 0.01 e in the median, and by about 0.3 e at most, in perchlorates, where our DFT code's match a calculation with all the electrons."}, "notes": ["Sites are numbered by element in the order of the structure's list, and are given only where an element's atoms differ by 0.05 e or more.", "A Bader charge is not an oxidation state: in a salt it's usually smaller, and in an alloy it also counts how the atoms share the space.", "Our own script averages the atoms' charges, and gives any maximum of the density on a bond between two like atoms of a non-metal or metalloid to those atoms.", "Electrons between the atoms, as in an electride, count as an atom's unless the density has a maximum there.", "The values leave out spin–orbit coupling.", "The remaining notes are on the crystal's structure and ground state.", "The ground state's two gaps alone don't show whether spin–orbit coupling has inverted the bands.", "r²SCAN puts Cu's and Ag's filled d levels too high, so such a compound's gap is typically 0.8 to 1.5 eV too narrow, and can close."], "values": {"mean_charges_e": {"Ag": 0.83, "Sc": 2.17, "Te": 3.3, "O": -1.2}, "charges_of_unlike_sites_e": {"O1": -1.17, "O2": -1.23, "O3": -1.21}, "mean_basin_volumes_Å3": {"Ag": 15.6, "Sc": 8.7, "Te": 9.4, "O": 13.5}}, "structure": {"cell": {"a": 6.76, "b": 7.192, "c": 6.22}, "sites": [["Ag", "2a", 0, 0, 0], ["Sc", "2d", 0, 0, 0.5], ["Te", "4l", 0, 0.5, 0.2509], ["O", "4i", 0, 0.3272, 0], ["O", "4j", 0, 0.3132, 0.5], ["O", "8o", 0.2244, 0, 0.2712]], "relaxed_in": "r²SCAN", "starting_structure": "a calculated one from the Alexandria database"}, "ground_state": {"method": "r²SCAN", "program": "our DFT code", "energy_above_hull_meV_per_atom": 97, "magnetic_order": "none"}, "run_times": {"this_property": ["Our DFT code, r²SCAN single point with Bader charges (12 atoms, 600 k-points): 33 s on 4 vCPUs (AMD EPYC)."]}}